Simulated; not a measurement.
{"material": "amorphous SiO₂/largely crystalline HfO₂ with an oxide layer of 50% Dy and 50% Li", "family": "dipole layers between amorphous silica and largely crystalline hafnia", "design": {"dopant": "Li", "codopant": "Dy", "share": 50}, "added_cations_1e14_per_cm2": {"Dy": 3.63, "Li": 3.63}, "method": "Learned potentials made this structure. NEP89 quenched the two films, and PET-MAD relaxed them, and then, with every mass set to 25 u, melted the middle of the stack at 5000 K, held it at 3200 K for 4.5 ps, cooled it to 1400 K in 9 ps and then to 100 K, and relaxed it. r²SCAN in our DFT code at 500 eV (PAW, Γ point, dipole correction) then relaxed it for up to 12 steps, towards 0.12 eV/Å. Atoms tagged 0 stayed where the potentials put them, and those tagged 2 moved as one body. The undoped stacks' and crystalline oxides' values were calculated beforehand in our DFT code, with the same PAW files. A threshold shift is the vacuum step of a blank, which is the same stack with a layer of HfO₂, less this stack's. The learned potential is poor for open 4f shells, so it melted Y in place of Dy, and only the DFT relaxation tells the two apart. There Dy is trivalent, with its 4f electrons held in the core, so their levels are left out of the gap.", "check_against_measurements": "This method missed its check: for six elements, differences between mean shifts were 0.32 V off, where 0.25 was allowed and predicting no change gives 0.44. That supports a large change's direction, and not its size. The other quantities are unchecked. Measured with Dy alone, in other stacks: about −0.25 V from a 1 nm cap, of which an unknown share reached the interface (Van Elshocht et al., Journal of Vacuum Science and Technology B 27, 209, 2009). No measured shift was compared for Li.", "limits": "There is no silicon channel, gate metal or fixed charge, and the layer was put at the interface by hand. The potentials have no explicit long-range electrostatics. PET-MAD's energies favour large dipoles more than r²SCAN's do, so it probably exaggerates differences between layers. The slab's free faces can set its gap. The melt's height is fixed by an assumed volume for each oxide, which the added thickness mostly repeats.", "note": "This is one small glass. Its step scatters from glass to glass by 0.6 to 1.2 V, depending on the layer, so only the mean of many is a prediction. A state's shares are as our DFT code divides it among the atoms, and another division would give other shares.", "caution": "Some of these results are doubtful; see the notes after them.", "zero_of_the_shifts": "The blank only adds HfO₂ to HfO₂, which should shift nothing, yet its vacuum step lies 0.26 ± 0.05 V from that of the stack with no layer, for an unknown cause. So the zero of these shifts is unsure by about that much, and those from the blank were mostly more negative than the measured ones.", "threshold_shift_of_all_cells_V": {"mean": -0.614, "standard_error": 0.071, "cells": 128, "mean_from_the_stack_with_no_layer": -0.349}, "r2SCAN": {"vacuum_step_hafnia_less_silica_eV": -1.968, "slab_gap_eV": 3.617, "highest_filled_state_shares": {"Si": 0.05, "O": 0.93, "Hf": 0.0, "Dy": 0.0, "Li": 0.02}, "lowest_empty_state_shares": {"Si": 0.0, "O": 0.45, "Hf": 0.54, "Dy": 0.01, "Li": 0.0}, "threshold_shift_V": 0.428, "largest_force_left_eV_per_angstrom": 0.046, "dopants": {"Dy": {"effective_coordination_number": 4.23, "oxygen_bond_angstrom": 2.2, "share_of_its_oxygens_on_Si": 0.69, "share_of_its_oxygens_on_Hf": 0.44}, "Li": {"effective_coordination_number": 3.1, "oxygen_bond_angstrom": 1.988, "share_of_its_oxygens_on_Si": 0.92, "share_of_its_oxygens_on_Hf": 0.0}}, "Si_O_Si_bridges": 41, "oxygens_on_one_Si": 15, "O_O_bonds": 0}, "structure_from_the_learned_potentials": {"cell_angstrom": [10.5, 10.5, 29.0], "elements": "Si O Si O O O O Si Si Si O Si Si O O O O O Si O O O Si Si O O Si O O Si Si O Si O O O O O Si O O Si O O O O O Si Si O O O O Si Si O O O O O O Si Si O O O O Si O Si O O O Hf Hf O Hf Hf O Hf Hf O O O O O O O O O Hf Hf Hf O O O O O O O Hf Hf Hf Hf O O O O Hf O O O Hf O O Hf O O O O O Hf O O O O O Hf O O O O Hf O Hf Hf Hf Hf O O O O O Hf Dy Li O O O Dy O Dy O O O Li Li O Li Dy", "tags": "1111100100001101100111010101011000010011100001010010110000011100101110112221112112112111112221111212111212121111121222121121221211121111121112211111111111111111", "positions_angstrom": [[6.907, 5.646, 9.984], [2.966, 4.982, 13.838], [1.871, 4.099, 10.728], [6.013, 9.93, 14.578], [7.118, 10.173, 10.026], [4.228, 0.771, 6.206], [3.615, 0.023, 8.561], [9.963, 5.902, 10.186], [8.544, 1.323, 6.322], [1.654, 8.799, 6.827], [7.317, 7.693, 6.304], [6.32, 3.353, 6.358], [8.456, 6.863, 12.262], [8.687, 5.554, 13.242], [10.498, 6.438, 8.748], [9.691, 7.126, 11.239], [8.219, 8.142, 13.174], [3.289, 8.769, 6.657], [4.272, 9.977, 7.176], [7.084, 6.616, 11.364], [0.424, 4.349, 13.475], [8.94, 7.174, 17.597], [1.027, 1.058, 6.038], [6.547, 2.628, 9.454], [3.034, 5.487, 8.223], [5.374, 1.731, 10.266], [7.544, 6.204, 6.946], [1.074, 9.476, 11.951], [8.376, 9.32, 8.187], [6.695, 0.808, 14.092], [9.691, 4.918, 14.35], [3.107, 3.1, 7.332], [0.102, 6.146, 7.168], [7.594, 2.522, 5.774], [7.888, 10.376, 5.906], [7.904, 2.015, 10.019], [9.104, 5.886, 6.639], [1.35, 9.315, 8.368], [1.907, 3.777, 13.558], [9.794, 10.456, 10.073], [2.876, 7.349, 10.154], [2.081, 4.222, 7.868], [1.308, 1.248, 7.643], [0.946, 4.78, 6.86], [2.177, 1.953, 5.26], [0.664, 5.119, 10.959], [8.712, 1.345, 7.967], [6.007, 0.371, 11.017], [7.343, 9.203, 6.907], [6.665, 4.953, 6.366], [6.677, 0.928, 12.416], [1.139, 9.95, 5.779], [9.164, 3.568, 15.112], [3.683, 6.074, 9.639], [8.544, 0.18, 9.091], [5.803, 9.532, 7.298], [6.145, 2.661, 7.837], [0.892, 7.412, 6.518], [7.179, 6.339, 8.525], [10.292, 5.969, 15.428], [1.544, 3.518, 9.253], [0.45, 0.239, 11.18], [2.012, 0.276, 8.755], [4.918, 3.121, 5.522], [5.247, 6.387, 9.821], [10.025, 1.533, 5.678], [1.745, 0.748, 10.261], [3.282, 6.567, 14.063], [3.361, 4.785, 10.659], [3.613, 2.255, 6.032], [6.242, 4.116, 10.086], [2.091, 7.655, 13.805], [1.93, 9.682, 21.892], [8.936, 8.011, 23.022], [0.197, 5.574, 21.414], [9.095, 4.555, 17.755], [8.948, 2.714, 20.806], [8.645, 2.77, 16.916], [8.946, 4.585, 21.919], [3.49, 5.723, 17.397], [5.466, 7.916, 19.295], [7.187, 6.766, 23.15], [1.644, 4.547, 17.372], [7.181, 1.125, 20.603], [5.434, 1.619, 22.596], [1.933, 9.871, 17.944], [7.167, 8.947, 19.714], [6.799, 3.851, 16.994], [0.226, 6.421, 19.462], [5.372, 1.803, 18.788], [3.677, 0.283, 22.429], [7.178, 0.283, 22.44], [5.434, 8.019, 23.015], [3.661, 8.906, 19.641], [3.703, 3.659, 20.37], [1.909, 2.646, 14.734], [1.98, 1.901, 18.777], [3.689, 9.205, 23.732], [7.033, 6.506, 15.644], [8.937, 1.615, 22.612], [0.156, 0.481, 18.628], [2.124, 2.649, 16.835], [3.732, 0.327, 18.676], [3.697, 5.578, 21.412], [3.429, 6.242, 19.397], [1.936, 1.619, 22.594], [7.206, 6.369, 19.47], [1.925, 7.112, 21.215], [7.285, 5.8, 17.383], [3.661, 1.088, 20.592], [8.953, 9.939, 18.225], [5.431, 9.757, 18.132], [1.948, 2.7, 20.801], [5.447, 4.592, 21.909], [0.152, 1.758, 16.799], [0.176, 0.281, 22.439], [5.427, 7.111, 21.21], [3.686, 6.764, 23.153], [3.979, 3.845, 16.832], [0.182, 9.201, 23.74], [3.636, 1.215, 16.766], [7.15, 0.322, 18.704], [7.176, 9.204, 23.74], [1.797, 7.202, 17.433], [1.946, 4.589, 21.91], [0.187, 6.76, 23.159], [7.188, 3.666, 20.37], [7.202, 5.575, 21.412], [0.207, 3.684, 20.382], [8.965, 1.943, 18.839], [0.654, 9.825, 14.953], [5.435, 9.684, 21.88], [5.437, 2.365, 16.612], [0.239, 9.071, 19.691], [0.053, 5.868, 17.416], [8.965, 8.066, 19.363], [5.449, 2.679, 20.777], [1.933, 8.014, 23.02], [4.936, 9.7, 11.305], [5.342, 6.617, 17.743], [0.213, 1.135, 20.585], [8.939, 7.108, 21.214], [8.93, 9.678, 21.894], [1.884, 7.977, 19.351], [6.354, 7.888, 14.21], [6.112, 8.3, 10.196], [8.262, 0.99, 14.451], [5.788, 2.041, 14.707], [10.346, 1.302, 12.228], [3.086, 8.605, 11.782], [4.474, 7.158, 13.145], [10.353, 1.226, 14.414], [3.649, 6.791, 15.646], [7.202, 1.308, 16.939], [8.58, 5.075, 10.097], [0.268, 8.576, 13.41], [8.509, 1.742, 11.745], [2.158, 3.163, 12.051], [4.68, 3.455, 11.136], [2.141, 8.823, 15.867]]}, "structure_after_r2SCAN": {"cell_angstrom": [10.5, 10.5, 29.0], "elements": "Si O Si O O O O Si Si Si O Si Si O O O O O Si O O O Si Si O O Si O O Si Si O Si O O O O O Si O O Si O O O O O Si Si O O O O Si Si O O O O O O Si Si O O O O Si O Si O O O Hf Hf O Hf Hf O Hf Hf O O O O O O O O O Hf Hf Hf O O O O O O O Hf Hf Hf Hf O O O O Hf O O O Hf O O Hf O O O O O Hf O O O O O Hf O O O O Hf O Hf Hf Hf Hf O O O O O Hf Dy Li O O O Dy O Dy O O O Li Li O Li Dy", "tags": "1111100100001101100111010101011000010011100001010010110000011100101110112221112112112111112221111212111212121111121222121121221211121111121112211111111111111111", "positions_angstrom": [[6.815, 5.74, 9.982], [2.655, 5.082, 13.817], [1.797, 4.176, 10.718], [5.885, 9.99, 14.491], [7.131, 10.296, 10.035], [4.228, 0.771, 6.206], [3.615, 0.023, 8.561], [9.905, 5.986, 10.186], [8.544, 1.323, 6.322], [1.654, 8.799, 6.827], [7.317, 7.693, 6.304], [6.32, 3.353, 6.358], [8.36, 7.054, 12.155], [8.396, 5.747, 13.148], [10.498, 6.438, 8.748], [9.649, 7.258, 11.194], [8.178, 8.344, 13.069], [3.289, 8.769, 6.657], [4.272, 9.977, 7.176], [6.971, 6.853, 11.276], [0.125, 4.532, 13.384], [8.344, 7.233, 17.472], [1.027, 1.058, 6.038], [6.511, 2.721, 9.452], [3.034, 5.487, 8.223], [5.356, 1.8, 10.276], [7.544, 6.204, 6.946], [0.993, 9.646, 11.995], [8.376, 9.32, 8.187], [6.41, 0.952, 14.093], [9.383, 5.089, 14.254], [3.107, 3.1, 7.332], [0.102, 6.146, 7.168], [7.594, 2.522, 5.774], [7.888, 10.376, 5.906], [7.893, 2.211, 10.005], [9.104, 5.886, 6.639], [1.35, 9.315, 8.368], [1.579, 3.896, 13.51], [9.8, 10.494, 10.048], [2.809, 7.406, 10.153], [2.081, 4.222, 7.868], [1.308, 1.248, 7.643], [0.946, 4.78, 6.86], [2.177, 1.953, 5.26], [0.614, 5.218, 10.941], [8.712, 1.345, 7.967], [5.999, 0.453, 11.03], [7.343, 9.203, 6.907], [6.665, 4.953, 6.366], [6.642, 1.049, 12.435], [1.139, 9.95, 5.779], [8.792, 3.77, 14.974], [3.615, 6.126, 9.639], [8.544, 0.18, 9.091], [5.803, 9.532, 7.298], [6.145, 2.661, 7.837], [0.892, 7.412, 6.518], [7.179, 6.339, 8.525], [9.936, 6.162, 15.335], [1.515, 3.555, 9.257], [0.4, 0.376, 11.166], [2.012, 0.276, 8.755], [4.918, 3.121, 5.522], [5.178, 6.462, 9.773], [10.025, 1.533, 5.678], [1.74, 0.793, 10.255], [2.946, 6.679, 14.011], [3.296, 4.849, 10.687], [3.613, 2.255, 6.032], [6.15, 4.209, 10.082], [1.78, 7.763, 13.669], [1.298, 9.789, 21.762], [8.304, 8.117, 22.892], [-0.435, 5.681, 21.284], [8.505, 4.592, 17.527], [8.311, 2.808, 20.646], [8.05, 2.783, 16.614], [8.314, 4.691, 21.789], [2.89, 5.803, 17.313], [4.851, 7.994, 19.158], [6.555, 6.872, 23.02], [1.062, 4.63, 17.339], [6.567, 1.232, 20.475], [4.802, 1.725, 22.466], [1.324, 9.952, 17.838], [6.542, 9.035, 19.594], [6.234, 3.914, 16.707], [-0.396, 6.521, 19.346], [4.751, 1.91, 18.665], [3.045, 0.39, 22.299], [6.546, 0.389, 22.31], [4.802, 8.126, 22.885], [3.049, 9.003, 19.531], [3.069, 3.763, 20.247], [1.459, 2.758, 14.679], [1.373, 1.982, 18.688], [3.057, 9.312, 23.602], [6.524, 6.638, 15.51], [8.305, 1.721, 22.482], [-0.475, 0.573, 18.495], [1.555, 2.761, 16.781], [3.118, 0.413, 18.562], [3.065, 5.684, 21.282], [2.84, 6.357, 19.295], [1.304, 1.725, 22.464], [6.625, 6.458, 19.339], [1.293, 7.218, 21.085], [6.701, 5.852, 17.22], [3.048, 1.191, 20.472], [8.327, 10.019, 18.096], [4.808, 9.841, 18.016], [1.312, 2.807, 20.684], [4.815, 4.698, 21.779], [-0.378, 1.82, 16.666], [-0.456, 0.387, 22.309], [4.795, 7.217, 21.08], [3.054, 6.87, 23.023], [3.395, 3.932, 16.759], [-0.45, 9.307, 23.61], [3.041, 1.297, 16.657], [6.535, 0.414, 18.583], [6.544, 9.31, 23.611], [1.211, 7.28, 17.349], [1.314, 4.695, 21.781], [-0.445, 6.866, 23.029], [6.552, 3.771, 20.234], [6.57, 5.682, 21.282], [-0.428, 3.787, 20.252], [8.338, 2.033, 18.648], [0.13, 9.854, 14.833], [4.804, 9.79, 21.75], [4.836, 2.442, 16.462], [-0.393, 9.175, 19.568], [-0.552, 5.922, 17.324], [8.335, 8.148, 19.222], [4.815, 2.779, 20.648], [1.301, 8.121, 22.891], [4.952, 9.747, 11.331], [4.769, 6.636, 17.651], [-0.442, 1.237, 20.451], [8.308, 7.214, 21.084], [8.298, 9.785, 21.765], [1.262, 8.095, 19.232], [6.195, 7.992, 13.946], [5.989, 8.356, 10.186], [7.886, 1.383, 14.689], [5.28, 2.058, 14.563], [10.208, 1.447, 12.166], [2.966, 8.726, 11.744], [4.192, 7.262, 13.149], [10.027, 1.293, 14.342], [3.117, 6.909, 15.621], [6.537, 1.366, 16.828], [8.497, 5.192, 10.207], [-0.074, 8.679, 13.222], [8.474, 2.121, 11.672], [1.953, 3.244, 12.055], [4.629, 3.516, 11.106], [1.596, 8.822, 15.767]]}, "notes_on_the_results": {"known_limit": "Where our DFT code holds a lanthanide's 4f shell in the core, it uses pslibrary's PAW files with an added f projector. That projector was set by agreement with VASP, so a repeat in VASP isn't wholly independent. "}, "run_times": ["melt and quench of 2 cells with the learned potential PET-MAD, 64 runs (160 atoms): 2,082 to 7,195 s each on 4 vCPUs (AMD EPYC, Intel Xeon).", "r²SCAN relaxation in our DFT code, 128 runs (160 atoms): 103 to 866 s each on 16 vCPUs (AMD EPYC, Intel Xeon).", "HSE06 single point in our DFT code, 4 runs (160 atoms): 633 to 886 s each on 16 vCPUs (AMD EPYC, Intel Xeon)."]}